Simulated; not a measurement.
{"formula": "RbUOCl4", "space_group": "C2/m", "property": "magnetic ground state among collinear orders", "method": {"name": "r²SCAN+rVV10", "program": "dft", "known_error": "On compounds of Ce, Yb and the actinides in our tests, it told rightly whether a magnet has a net moment or is an antiferromagnet in 29 of 41, and gave moments to 30 of 43 that have no magnetic order. Its competing phases and elements may have used any of our builds. Put on one zero, their energies agreed within 0.13 meV per atom in nine of ten, but about one magnetic run in fifty ended in another state."}, "notes": ["The moments are spins alone, and a site's is that within a sphere whose radius is about 0.4 of its atom's shortest bond.", "The values with spin–orbit coupling rest on a further run, with no atom moved and the spins started along c. All the others leave it out. A small change in an actinide's spin doesn't show that the coupling matters little.", "A partly filled 5f shell has several states in r²SCAN, and a calculation can end in one that is up to 0.1 eV per atom above the lowest, with another gap and another ranking of the magnetic orders.", "The moments on uranium are the spins alone, without the orbital moment, which opposes the spin and is usually as large or larger. The real moments on uranium, and their order, may be quite different, or they may vanish.", "r²SCAN puts the filled 5f levels of uranium too high and the empty ones too low, so the real gap may be much wider than r²SCAN's, as it was by 1.5 to 2 eV in our tests of three dioxides.", "With spin–orbit coupling a gap in r²SCAN+rVV10 is usually too narrow, so it needn't be nearer the real one than the gap without."], "caution": "Some of these results are doubtful; see the notes after them.", "structure": {"cell": {"a": 12.193, "b": 4.123, "c": 7.844, "beta": 109.39}, "sites": [["Rb", "2a", 0, 0, 0], ["U", "2d", 0, 0.5, 0.5], ["O", "2c", 0, 0, 0.5], ["Cl", "4i", 0.3454, 0, 0.1812], ["Cl", "4i", 0.3519, 0, 0.6691]], "relaxed_in": "r²SCAN+rVV10", "starting_structure": "a guess, made by putting other elements into another crystal's structure, and relaxing or resizing it with learned potentials"}, "values": {"magnetic_order": "antiferromagnetic", "kind_of_order_is_decided_in_this_method": true, "net_moment_μB_per_formula_unit": 0.0, "site_moments_μB": {"U": [0.92, -0.92]}, "with_spin_orbit": {"sizes_of_spin_moments_μB": {"U": 0.84}}, "without_it_on_the_same_k_points": {"sizes_of_spin_moments_μB": {"U": 0.92}}, "list_of_orders": [{"order": "the ground state's order (spins opposed in all of the U–U pairs at 4.12 Å, half at 6.44 Å and all at 7.84 Å)", "energy_meV_per_magnetic_atom": -8.0}, {"order": "spins opposed in all of the U–U pairs at 4.12 Å, half at 6.44 Å and none at 7.84 Å", "energy_meV_per_magnetic_atom": -8.0}, {"order": "spins opposed in none of the U–U pairs at 4.12 Å, none at 6.44 Å and all at 7.84 Å", "energy_meV_per_magnetic_atom": -0.1}, {"order": "parallel spins", "energy_meV_per_magnetic_atom": 0}]}, "ground_state": {"method": "r²SCAN+rVV10", "program": "dft", "energy_above_hull_meV_per_atom": 0}, "notes_on_the_results": {"notes": ["By their coarse meshes of k-points, the list's energies can be several meV off.", "The crystal's strongest bonds, judged by their lengths, formed layers before its relaxation, and now form a three-dimensional network.", "Spins are opposed in all of the U–U pairs at 4.12 Å. The spins form alternating (1 1 −1) layers, 3.6 Å apart. The pairs that O bridges at over 140° are U–O–U at 4.12 Å (180°), all opposed.", "This is the lowest state found from 11 collinear starts. The list's distances and energies, per U, are from rougher runs with fewer k-points, on the structure relaxed from parallel spins. With the full k-points, and relaxed only where that promised a gain, this state lies 8.0 meV per U below parallel spins. Relaxing this order promised next to no gain, so its structure is the one to which the parallel start relaxed. The list leaves out further states, from +0.1 up."]}}